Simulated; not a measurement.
{"formula": "Ca3IrIn3Ge2", "space_group": "P-62m", "property": "band gap", "method": {"name": "HSE06, without phonons or spin–orbit coupling", "program": "dft", "known_error": "In our tests HSE06 closed several narrow gaps, of up to 0.3 eV, and an optical one of 0.75 eV. A zero can also be false where the real crystal has a lower symmetry."}, "values": {"band_gap_eV": 0.0, "band_gap_with_spin_orbit_eV": null}, "structure": {"cell": {"a": 7.333, "c": 4.397}, "sites": [["Ca", "3f", 0.413, 0, 0], ["Ir", "1a", 0, 0, 0], ["In", "3g", 0.7577, 0, 0.5], ["Ge", "2d", "1/3", "2/3", 0.5]], "relaxed_in": "r²SCAN", "starting_structure": "a calculated one from the Alexandria database"}, "ground_state": {"method": "r²SCAN", "program": "dft", "energy_above_hull_meV_per_atom": 34, "band_gap_eV": 0.0, "band_gap_with_spin_orbit_eV": 0.0, "magnetic_order": "none"}, "notes_on_the_results": {"notes": ["HSE06 with spin–orbit coupling wasn't run, since so plain a metal would have no gap with it either."]}, "run_times": {"this_property": ["HSE06 single point with band energies (9 atoms, 96 k-points, bands at 8 k-points): 51 s on 16 vCPUs (AMD EPYC)."]}}